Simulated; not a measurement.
{"property": "hyperfine couplings of a paramagnetic defect, as ESR and ENDOR would see them", "host": "monoclinic HfO₂", "formula": "HfO2", "defect": "Ca on a site of Hf next to an interstitial H", "symbol": "Ca_Hf–H_i", "charge": 0, "spin_S": "1/2", "method": "Every coupling is calculated by DFT, and not measured, in the plane-wave PAW program VASP 6.6.1 (a patched build), with the tensors as in Szász, Hornos, Marsman and Gali (Phys. Rev. B 88, 075202). Each is under its method's name: the screened hybrid HSE06; DD-PBE0, an unscreened hybrid with a share of 1/ε∞ = 0.22 of exact exchange (with ε∞ from r²SCAN in our DFT code); the meta-GGA r²SCAN; or the GGA PBEsol. With less exact exchange a trapped carrier tends to spread further. The cell has 144 sites, on r²SCAN's lattice from our DFT code, with the Γ point alone, a cutoff of 400 eV and the PAW files Ca_sv_GW, H, Hf_sv and O. The starting structure and the spin came from an earlier search over sites, shapes and spins, in r²SCAN and HSE06 in our DFT code. HSE06 relaxed it at that spin, aiming at forces under 0.05 eV/Å. Each method was then made self-consistent at that one structure and spin, from HSE06's orbitals. The contact term includes VASP's perturbative term for the core's polarisation at O, which VASP finds with a GGA's potential in every method. It leaves out the frozen core's polarisation at Ca and Hf. No quadrupole coupling is given for Hf, as the field gradient there depends too much on the PAW file or on spin–orbit coupling. The calculation is scalar-relativistic, with no spin–orbit coupling, and so has no g shift and no orbital term. It has no vibrations either. Nuclear spins, moments and abundances are from EasySpin's table, after Stone (IAEA INDC(NDS)-0658 and 0650).", "lab_check": "For nuclei other than transition-metal guests' own, the method passed its check against 73 measured couplings of 45 centres: HSE06's median error in a coupling's size was 7%, with 65 within 30%. DD-PBE0's was 7%, r²SCAN's 10% and PBEsol's 19%. HSE06's median error in 16 measured quadrupole couplings' sizes was 8%, and 58 of 71 centres had the point group of their source's model. Signs weren't checked, and many of the measured values were read from abstracts or from others' tables. Another 8 measured centres have no finished calculation.", "known_error": "In tests in HSE06 on a few centres, the largest coupling of the atom with the most spin changed by up to 7% in a cell twice as large (5 centres, in SiC, AlN, Si₃N₄ and HfO₂), by up to 3% with a higher cutoff and finer grids (9 centres), and by under 1% when relaxed further (10). In the first two of those tests, weaker couplings changed by up to 11% and 6%. All of those were at the Γ point. For five more centres in smaller cells of InGaZnO₄, In₂O₃ and ZnO, three of them at a mean-value point, the higher cutoff and finer grids changed none by over 4%. In narrower gaps the spin reaches further, and the errors are larger: for Se⁺ in Si, in PBEsol, 512 sites on a mesh changed the nearest Si's coupling by about 20%, and a weaker one by over a factor of two. Each PAW file was tested on a few small radicals or free ions, against all-electron X2C in PySCF in the same functional, with the coupling's operator by our own code. Each isotope below has VASP's error in a for the worst test with s-like spin, and for the worst with pure p or d spin, whose a comes from polarisation alone, where there was such a test. Those errors are percentages of the all-electron HSE06 value, and a positive one lies on the side away from zero. With p or d spin, much of r²SCAN's and PBEsol's difference from HSE06 in a is this error in the core's treatment, so b and the atoms' spins compare the functionals more fairly. The field gradients weren't tested in that way. Quadrupole couplings of B, Zn, Ga, Ge and In may be somewhat off. Searching 61 defects again, with three times the random moves, found a lower state at 7 of their 183 stable charges (4%).", "definitions": "Couplings are for H = S·A·I, with the state's whole spin S, and include the sign of the isotope's magnetic moment. The isotropic part a is the contact term. The axial part b is half of the dipolar principal value of largest size, so an axial tensor has a + 2b along its axis and a − b across it. At g = 2, 28.0 MHz splits a line by 1 mT. Vzz is the electric field gradient's principal value of largest size, and η is |Vxx − Vyy|/|Vzz|. In the methods other than HSE06, b and Vzz are from the principal values whose axes lie nearest to HSE06's. An atom's spin is the net spin, in electrons, of all the space that is nearer to it than to any other atom, so a vacancy's is shared among its neighbours. The parts by angular momentum are those within its PAW sphere, which misses much of a diffuse orbital and can take in some of a neighbour's. Places are in Å from the defect's middle. They and the axes are in the Cartesian frame of the primitive cell below. A small v is a vacancy.", "notes": ["In the search this charge was never the lowest, at any Fermi level in the gap, so it would be seen only out of equilibrium, as after light or irradiation."], "structure_in_HSE06": {"in_words": "One Ca lies on a 7-fold site of Hf, with 1 H at 2.18 Å and 7 O at 2.21 to 2.48 Å. One H lies between the sites, with 1 O at 0.99 Å. Those two atoms are 2.18 Å apart.", "atoms_as_element_x_y_z_spin": ["Ca -0.98 0.35 0.32 0.01", "H 0.98 -0.35 -0.32 0.00", "O 0.52 -1.22 -0.41 0.01", "O 1.08 1.18 0.57 0.02", "O -1.58 1.81 -1.23 0.00", "O -2.04 1.89 1.55 0.00", "O -2.48 -1.00 1.38 0.01", "O -1.98 -0.89 -1.42 0.00", "Hf 2.18 -2.46 -0.15 0.00", "O 2.76 -0.93 1.26 0.00", "O 3.17 -0.83 -1.36 0.00", "O -0.06 -0.45 2.48 0.64", "O 0.80 -0.45 -3.04 0.00", "Hf -0.40 -1.94 -2.34 0.00", "O -0.43 -1.16 4.64 0.33"]}, "spin_on_all_atoms_by_element": {"HSE06": {"Ca": 0.01, "H": 0.0, "Hf": -0.03, "O": 1.03}, "DD-PBE0": {"Ca": 0.01, "H": 0.0, "Hf": -0.03, "O": 1.03}, "r²SCAN": {"Ca": 0.01, "H": 0.0, "Hf": -0.04, "O": 1.03}, "PBEsol": {"Ca": 0.01, "H": 0.0, "Hf": -0.03, "O": 1.02}}, "isotopes": {"¹H": {"I": "1/2", "γ/2π_MHz/T": 42.577, "natural_abundance_percent": 99.9885, "tests_on_radicals": {"with s-like spin": {"all_electron_a_in_HSE06_MHz": 1440, "VASP's_error_percent": {"HSE06": 0, "r²SCAN": 1, "PBEsol": 0}}}}, "⁴³Ca": {"I": "7/2", "γ/2π_MHz/T": -2.869, "Q_barn": -0.0408, "natural_abundance_percent": 0.135, "tests_on_radicals": {"with s-like spin": {"all_electron_a_in_HSE06_MHz": -299, "VASP's_error_percent": {"HSE06": 2, "r²SCAN": 3, "PBEsol": 3}}, "VASP's_error_in_b_in_HSE06_percent": -3}}, "¹⁷O": {"I": "5/2", "γ/2π_MHz/T": -5.774, "Q_barn": -0.0256, "natural_abundance_percent": 0.038, "tests_on_radicals": {"with s-like spin": {"all_electron_a_in_HSE06_MHz": -275, "VASP's_error_percent": {"HSE06": 3, "r²SCAN": 15, "PBEsol": 6}}, "with pure p spin": {"all_electron_a_in_HSE06_MHz": -58.8, "VASP's_error_percent": {"HSE06": 5, "r²SCAN": 69, "PBEsol": 19}}, "VASP's_error_in_b_in_HSE06_percent": 2}}, "¹⁷⁷Hf": {"I": "7/2", "γ/2π_MHz/T": 1.728, "Q_barn": 3.37, "natural_abundance_percent": 18.6, "tests_on_radicals": {"with pure d spin": "none", "with s-like spin": {"all_electron_a_in_HSE06_MHz": 511, "VASP's_error_percent": {"HSE06": 10, "r²SCAN": 10, "PBEsol": 12}}, "VASP's_error_in_b_in_HSE06_percent": -7}}}, "about_the_shells": "No symmetry was imposed on the runs. The approximate point group has those of the crystal's operations that keep the nearby atoms within 0.07 Å (0.2 Å in a flexible network, if its bonds match), and the main spins and their couplings within 15%, in HSE06 or on a mesh if one was run. Spins and tensors are averaged over it, since the supercell and its k-point often have less symmetry than the defect. Where they split like nuclei by more than that, the group found is too low. A shell is the nuclei of one element that lie about as far from the defect's middle and whose principal values match within about 5% of the largest, by symmetry or by chance. Its values are their mean, and its place, neighbours and axis are those of one of them. Only the defect's own atoms, those with the most spin and the most strongly coupled are given, and none that lies nearly as close to the defect's image in the next cell. The values are for one frozen structure, whose spin can be gathered on fewer atoms than ESR finds. A real centre that hops or tunnels between like distortions shows their average, and one on another of the host's sites may differ.", "approximate_point_group": "C1", "shells": [{"nucleus": "¹H", "count": 1, "role": "the defect's own", "place_Å": "0.98 -0.35 -0.32", "from_the_nearest_atom_with_the_most_spin_Å": 2.99, "neighbours": "1 O at 0.99 Å, 1 Ca at 2.18 Å and 1 Hf at 2.43 Å", "spin_on_each_atom": {"HSE06": 0.0, "DD-PBE0": 0.0, "r²SCAN": 0.0, "PBEsol": 0.0}, "isotropic_a_MHz": {"HSE06": -0.42, "DD-PBE0": -0.43, "r²SCAN": -0.6, "PBEsol": -0.63}, "axial_b_MHz": {"HSE06": 2.16, "DD-PBE0": 2.12, "r²SCAN": 1.92, "PBEsol": 1.63}, "principal_values_in_HSE06_MHz": [3.89, -3.36, -1.8], "axis_of_b_in_HSE06": "-0.38 -0.01 0.93"}, {"nucleus": "⁴³Ca", "count": 1, "role": "the defect's own", "place_Å": "-0.98 0.35 0.32", "from_the_nearest_atom_with_the_most_spin_Å": 2.48, "neighbours": "1 H at 2.18 Å and 7 O at 2.21 to 2.48 Å", "spin_on_each_atom": {"HSE06": 0.007, "DD-PBE0": 0.007, "r²SCAN": 0.006, "PBEsol": 0.006}, "spin_in_its_sphere_in_HSE06": {"p": 0.002, "d": 0.003}, "isotropic_a_MHz": {"HSE06": -0.28, "DD-PBE0": -0.18, "r²SCAN": 0.14, "PBEsol": 0.71}, "axial_b_MHz": {"HSE06": -1.24, "DD-PBE0": -1.22, "r²SCAN": -1.23, "PBEsol": -1.07}, "principal_values_in_HSE06_MHz": [-2.76, 0.97, 0.94], "axis_of_b_in_HSE06": "0.34 -0.39 0.85", "quadrupole_coupling_eQVzz/h_MHz": {"HSE06": -1.57, "DD-PBE0": -1.55, "r²SCAN": -1.45, "PBEsol": -1.17}, "η_in_HSE06": 0.92}, {"nucleus": "¹⁷O", "count": 1, "role": "the one with the most spin in HSE06", "place_Å": "-0.06 -0.45 2.48", "neighbours": "2 Hf at 2.07 to 2.12 Å, 1 O at 2.31 Å and 1 Ca at 2.48 Å", "spin_on_each_atom": {"HSE06": 0.636, "DD-PBE0": 0.624, "r²SCAN": 0.575, "PBEsol": 0.488}, "spin_in_its_sphere_in_HSE06": {"s": 0.011, "p": 0.528}, "isotropic_a_MHz": {"HSE06": -54.8, "DD-PBE0": -51.8, "r²SCAN": -83.9, "PBEsol": -31.9}, "core's_part_of_a_in_HSE06_MHz": 84.2, "axial_b_MHz": {"HSE06": -98.3, "DD-PBE0": -96.5, "r²SCAN": -89.4, "PBEsol": -73.4}, "principal_values_in_HSE06_MHz": [-251, 44.4, 42.6], "axis_of_b_in_HSE06": "0.00 -0.05 1.00", "quadrupole_coupling_eQVzz/h_MHz": {"HSE06": -11.2, "DD-PBE0": -10.9, "r²SCAN": -9.82, "PBEsol": -7.9}, "η_in_HSE06": 0.34}, {"nucleus": "¹⁷O", "count": 1, "place_Å": "-0.43 -1.16 4.64", "from_the_nearest_atom_with_the_most_spin_Å": 2.31, "neighbours": "3 Hf at 2.10 to 2.15 Å and 1 O at 2.31 Å", "spin_on_each_atom": {"HSE06": 0.327, "DD-PBE0": 0.332, "r²SCAN": 0.334, "PBEsol": 0.326}, "spin_in_its_sphere_in_HSE06": {"s": 0.009, "p": 0.281}, "isotropic_a_MHz": {"HSE06": -53.0, "DD-PBE0": -50.3, "r²SCAN": -66.0, "PBEsol": -33.8}, "core's_part_of_a_in_HSE06_MHz": 45.6, "axial_b_MHz": {"HSE06": -53.5, "DD-PBE0": -54.1, "r²SCAN": -54.1, "PBEsol": -50.6}, "principal_values_in_HSE06_MHz": [-160, 0.97, 0.0], "axis_of_b_in_HSE06": "-0.29 -0.48 0.83", "quadrupole_coupling_eQVzz/h_MHz": {"HSE06": -5.08, "DD-PBE0": -5.19, "r²SCAN": -5.2, "PBEsol": -4.9}, "η_in_HSE06": 0.28}, {"nucleus": "¹⁷⁷Hf", "count": 1, "place_Å": "-1.35 -2.01 2.90", "from_the_nearest_atom_with_the_most_spin_Å": 2.07, "neighbours": "7 O at 2.07 to 2.16 Å", "spin_on_each_atom": {"HSE06": -0.018, "DD-PBE0": -0.018, "r²SCAN": -0.017, "PBEsol": -0.012}, "spin_in_its_sphere_in_HSE06": {"s": -0.001, "p": -0.001, "d": -0.018}, "isotropic_a_MHz": {"HSE06": -22.8, "DD-PBE0": -22.2, "r²SCAN": -21.6, "PBEsol": -17.5}, "axial_b_MHz": {"HSE06": 0.84, "DD-PBE0": 0.82, "r²SCAN": 0.79, "PBEsol": 0.59}, "principal_values_in_HSE06_MHz": [-24.0, -23.4, -21.1], "axis_of_b_in_HSE06": "0.76 -0.63 0.14"}, {"nucleus": "¹⁷⁷Hf", "count": 1, "place_Å": "1.72 0.69 2.48", "from_the_nearest_atom_with_the_most_spin_Å": 2.12, "neighbours": "7 O at 2.05 to 2.28 Å", "spin_on_each_atom": {"HSE06": -0.007, "DD-PBE0": -0.007, "r²SCAN": -0.008, "PBEsol": -0.005}, "spin_in_its_sphere_in_HSE06": {"p": -0.001, "d": -0.007}, "isotropic_a_MHz": {"HSE06": -16.3, "DD-PBE0": -15.8, "r²SCAN": -16.3, "PBEsol": -12.7}, "axial_b_MHz": {"HSE06": -0.64, "DD-PBE0": -0.62, "r²SCAN": -0.56, "PBEsol": -0.41}, "principal_values_in_HSE06_MHz": [-17.6, -16.0, -15.3], "axis_of_b_in_HSE06": "0.82 0.57 0.05"}, {"nucleus": "¹⁷O", "count": 1, "place_Å": "1.08 1.18 0.57", "from_the_nearest_atom_with_the_most_spin_Å": 2.76, "neighbours": "1 H at 1.78 Å, 2 Hf at 2.02 to 2.07 Å and 1 Ca at 2.24 Å", "spin_on_each_atom": {"HSE06": 0.018, "DD-PBE0": 0.018, "r²SCAN": 0.022, "PBEsol": 0.025}, "spin_in_its_sphere_in_HSE06": {"s": 0.001, "p": 0.016}, "isotropic_a_MHz": {"HSE06": -4.05, "DD-PBE0": -3.9, "r²SCAN": -4.91, "PBEsol": -2.71}, "core's_part_of_a_in_HSE06_MHz": 2.6, "axial_b_MHz": {"HSE06": -3.39, "DD-PBE0": -3.47, "r²SCAN": -4.03, "PBEsol": -4.11}, "principal_values_in_HSE06_MHz": [-10.8, -0.73, -0.6], "axis_of_b_in_HSE06": "0.45 0.66 -0.60", "quadrupole_coupling_eQVzz/h_MHz": {"HSE06": 1.7, "DD-PBE0": 1.7, "r²SCAN": 1.76, "PBEsol": 1.67}, "η_in_HSE06": 0.25}, {"nucleus": "¹⁷⁷Hf", "count": 2, "place_Å": "1.25 -2.37 5.04", "from_the_nearest_atom_with_the_most_spin_Å": 3.45, "neighbours": "7 O at 2.04 to 2.24 Å", "spin_on_each_atom": {"HSE06": -0.003, "DD-PBE0": -0.003, "r²SCAN": -0.004, "PBEsol": -0.003}, "spin_in_its_sphere_in_HSE06": {"d": -0.004}, "isotropic_a_MHz": {"HSE06": -7.94, "DD-PBE0": -7.85, "r²SCAN": -9.01, "PBEsol": -8.1}, "axial_b_MHz": {"HSE06": 0.4, "DD-PBE0": 0.41, "r²SCAN": 0.38, "PBEsol": 0.36}, "principal_values_in_HSE06_MHz": [-8.64, -8.05, -7.14], "axis_of_b_in_HSE06": "0.72 -0.05 -0.69"}], "agreement_between_methods": {"about": "Each is against HSE06. The overlap is 1 − Σ|s − s′|/Σ(|s| + |s′|) over all atoms, and is 1 where their spins are the same. The counts and the mean are over the shells above that have a principal value of 5 MHz or more in HSE06, and the mean is of the changes' sizes, in the principal value whose axis lies nearest to that of HSE06's largest. DD-PBE0 has nearly HSE06's share of exact exchange in this host, so their agreement is little test.", "DD-PBE0": {"overlap_of_the_atoms'_spins": 0.99, "shells_with_the_same_sign_of_a": "6 of 6", "same_strongest_shell": true, "mean_change_in_the_largest_principal_value_percent": 2}, "r²SCAN": {"overlap_of_the_atoms'_spins": 0.94, "shells_with_the_same_sign_of_a": "6 of 6", "same_strongest_shell": true, "mean_change_in_the_largest_principal_value_percent": 9}, "PBEsol": {"overlap_of_the_atoms'_spins": 0.86, "shells_with_the_same_sign_of_a": "6 of 6", "same_strongest_shell": true, "mean_change_in_the_largest_principal_value_percent": 16}}, "host_crystal": {"space_group": "P2_1/c", "primitive_cell_Å": ["5.1136 0.0000 -0.0068", "0.0000 5.1816 0.0000", "-0.8647 0.0000 5.2237"], "supercell_matrix": [[-1, 2, -1], [1, 2, 1], [2, -1, -1]], "nearest_image_Å": 12.4}, "run_times": ["a rough start in PBEsol or PBEsol+U, an HSE06 relaxation, and the couplings in HSE06 and then in the three other methods, in VASP (145 atoms): 6,811 s on 16 vCPUs (Intel Xeon)."]}